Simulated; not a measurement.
{"formula": "Hf3N4", "space_group": "R-3m", "property": "spin–orbit splittings at the band edges", "method": {"name": "r²SCAN with spin–orbit coupling", "program": "dft", "known_error": "In our tests on 11 semiconductors with no atom heavier than tellurium, r²SCAN's split-off energies were typically 5% under the measured ones (in Carrier and Wei, arXiv:cond-mat/0403409), while its gaps are usually too narrow, and its spin splittings have had only one test against measurement (Sakano et al., arXiv:1205.3005)."}, "notes": ["The bands, and so the gap, were made self-consistent with spin–orbit coupling, with no atom moved.", "The crystal has an inversion, which with time reversal keeps every level twofold, so no band's spins are split.", "Coordinates of k are in the reciprocal axes of the conventional cell.", "The remaining notes are on the crystal's structure and ground state.", "The gap in r²SCAN is typically 20 to 30% too narrow, by our tests."], "caution": "The crystal's structure or ground state is in some doubt; see the notes after the results.", "values": {"r²SCAN_gap_without_the_coupling_eV": 1.45, "r²SCAN_gap_with_the_coupling_eV": 1.45, "valence_top_at": "Γ", "conduction_bottom_at": "zone-boundary point k = (0, 0.5, 1)", "valence_spin_splitting_meV": 0, "valence_spin_splitting_coefficient_α_eV_Å": 0, "conduction_spin_splitting_meV": 0, "conduction_spin_splitting_coefficient_α_eV_Å": 0}, "measured": ["Measured on Hf3N4 (cubic (c-Hf3N4), I-43d): band gap 1.8 eV."], "structure": {"cell": {"a": 3.395, "c": 25.241}, "sites": [["Hf", "3a", 0, 0, 0], ["Hf", "6c", 0, 0, 0.2219], ["N", "6c", 0, 0, 0.1322], ["N", "6c", 0, 0, 0.3781]], "relaxed_in": "r²SCAN", "starting_structure": "a calculated one from the Alexandria database"}, "ground_state": {"method": "r²SCAN", "program": "dft", "energy_above_hull_meV_per_atom": 79, "magnetic_order": "none"}, "notes_on_the_results": {"notes": ["Without the coupling, neither edge is a threefold level that lies clear of the other bands, so no split-off energy is given.", "The remaining notes are on the crystal's structure and ground state.", "The crystal lies 79 meV per atom above another structure of this formula, one from OQMD in space group C2/m."]}, "run_times": {"this_property": ["r²SCAN+SOC single point with band energies (7 atoms, 121 k-points, with a search for the band edges over many further k-points): 10 s on 16 vCPUs (AMD EPYC)."]}}